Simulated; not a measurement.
{"formula": "Ba2GaF8", "space_group": "P-1", "property": "relaxed structure and formation energy", "method": {"name": "r²SCAN", "program": "dft", "known_error": "On oxides and halides in our tests, it missed measured formation enthalpies by 0.07 eV per atom and volumes by 1% on average. Its competing phases and elements may have used one too. Put on one zero, their energies agreed within 0.13 meV per atom in nine of ten, but about one magnetic run in fifty ended in another state."}, "notes": ["A learned potential took the relaxation's first steps, and DFT finished it. No distortion of lower symmetry was looked for, except any that an order of spins or orbitals brings, so the crystal may be unstable against one.", "The hull is built from a list of measured and predicted phases of these elements, in the same method. Most of those were relaxed by a learned potential and then loosely by DFT, which in a few left the potential's cell as it was.", "The states at the Fermi level are averaged over about 0.1 eV.", "A label such as F1 counts that element's sites, in the structure's order.", "The formation energy is relative to bcc Ba, α-Ga and F₂ molecules.", "Our list of phases has no other structure of this formula, so none was compared.", "Without a U, r²SCAN can turn an insulating oxide or halide with moments into a metal.", "r²SCAN can give a metal moments that are too large, or that the real one lacks, and can choose the wrong order."], "structure": {"cell": {"a": 4.833, "b": 4.963, "c": 7.27, "alpha": 103.61, "beta": 105.49, "gamma": 94.97}, "sites": [["Ba", "2i", 0.294, 0.3308, 0.6906], ["Ga", "1a", 0, 0, 0], ["F", "2i", 0.0111, 0.7954, 0.7416], ["F", "2i", 0.1759, 0.7474, 0.1292], ["F", "2i", 0.3011, 0.7687, 0.5132], ["F", "2i", 0.3586, 0.2233, 0.0447]], "relaxed_in": "r²SCAN", "before_relaxation": {"source": "a calculated one from the Alexandria database", "space_group": "P-1", "cell": {"a": 4.905, "b": 4.995, "c": 7.547, "alpha": 102.98, "beta": 105.27, "gamma": 94.97}, "sites": [["Ba", "2i", 0.2998, 0.3311, 0.6887], ["Ga", "1a", 0, 0, 0], ["F", "2i", 0.0194, 0.7874, 0.7553], ["F", "2i", 0.1778, 0.7547, 0.1379], ["F", "2i", 0.2891, 0.7641, 0.509], ["F", "2i", 0.3566, 0.2285, 0.0391]]}}, "values": {"formation_energy_eV_per_atom": -3.323, "energy_above_hull_meV_per_atom": 68, "cohesive_energy_eV_per_atom": 4.59, "band_gap_eV": 0.0, "states_at_fermi_level_per_eV_per_atom": 0.61, "unenhanced_sommerfeld_coefficient_mJ_per_K2_per_mol_of_atoms": 1.43, "density_g_per_cm3": 5.11, "volume_Å3_per_atom": 14.66, "magnetic_order": "ferromagnetic", "kind_of_order_is_decided_in_this_method": true, "net_moment_μB_per_formula_unit": 1.0, "dimensions_of_bonding": 3, "is_polar": false, "nearest_neighbours_Å": {"Ga–F": 1.87, "F–F": 2.43, "Ba–F": 2.65}, "neighbours": {"Ba": "11 F at 2.65 to 3.03 Å [1 more F at 3.58 Å]", "Ga": "6 F (2 at 1.87, 2 at 1.88 and 2 at 1.93 Å) [GaF₆ octahedron, angles 86 to 94°]", "F1": "1 Ga at 1.93 Å and 3 Ba (1 at 2.78, 1 at 2.98 and 1 at 3.03 Å)", "F2": "1 Ga at 1.87 Å and 2 Ba at 2.65 and 2.95 Å", "F3": "1 F at 2.43 Å and 4 Ba at 2.76 to 2.80 Å", "F4": "1 Ga at 1.88 Å and 2 Ba at 2.65 and 2.69 Å"}, "shortest_distances_of_other_pairs_Å": {"Ba–Ga": 3.58}, "lowest_mixture_of_other_formulas": [{"formula": "BaGaF5", "space_group": "P2_12_12_1", "share_of_atoms": 0.636, "formation_energy_eV_per_atom": -3.528, "structure_is_from": "the Materials Project"}, {"formula": "BaF2", "space_group": "Fm-3m", "share_of_atoms": 0.273, "formation_energy_eV_per_atom": -4.183, "structure_is_from": "the Materials Project"}, {"formula": "F2", "space_group": "C2/c", "share_of_atoms": 0.091, "formation_energy_eV_per_atom": -0.048, "structure_is_from": "the Materials Project"}], "energy_above_that_mixture_meV_per_atom": 68}, "notes_on_the_results": {"notes": ["Its Fermi level lies about 0.2 eV below a gap of about 7.4 eV, with 1 hole between them for every 11 atoms."]}, "run_times": {"relaxation_and_ground_state": ["The learned potential PET-MAD, first guess at the structure, which DFT may not use (11 atoms): 33 s on 4 vCPUs (AMD EPYC).", "r²SCAN single point (11 atoms, 72 k-points, spin-polarised): 16 s on 4 vCPUs (AMD EPYC).", "r²SCAN single point, 25 runs: from 7 s (11 atoms, 200 k-points, light settings) to 72 s (22 atoms, 336 k-points, spin-polarised) on 16 vCPUs (AMD EPYC), summing to 8.2 min.", "r²SCAN relaxation, 2 runs (11 atoms, 280 k-points, spin-polarised): 17 s (2 steps) and 40 s (9 steps) on 16 vCPUs (AMD EPYC).", "r²SCAN single point with band energies, 2 runs (11 atoms, 672 k-points, spin-polarised): 33 s (bands at 37 k-points) and 63 s (bands at 754 k-points) on 16 vCPUs (AMD EPYC).", "Together these used 2.9 vCPU-hours."]}}